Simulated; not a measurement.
{"formula": "CsIn2PuI6", "space_group": "P1", "property": "band gap", "method": {"name": "HSE06, without phonons or spin–orbit coupling", "program": "dft", "known_error": "We have no test on such magnets, and in our tests on four magnetic dioxides of actinides HSE06 missed the measured gap by 0.3 eV on average."}, "notes": ["Whether the gap is direct is judged in the zone of the magnetic cell, which is twice as large as the crystal's primitive cell and folds its bands.", "Spin–orbit coupling, which is left out, splits a partly filled f shell, and may change this gap markedly.", "The remaining notes are on the crystal's structure and ground state.", "A partly filled 5f shell has several states in r²SCAN, and a calculation can end in one that is up to 0.1 eV per atom above the lowest, with another gap and another ranking of the magnetic orders. An order of the 5f electrons can distort a crystal far more here than it really does: in our tests it strained a cubic one by 3.5%.", "r²SCAN puts the filled 5f levels of plutonium too high and the empty ones too low, so the real gap may be much wider than r²SCAN's, as it was by 1.5 to 2 eV in our tests of three dioxides.", "r²SCAN+rVV10 can choose the wrong magnetic order, or give one to a crystal that really has none."], "caution": "The crystal's structure or ground state is in some doubt; see the notes after the results.", "structure": {"cell": {"a": 7.673, "b": 8.674, "c": 8.69, "alpha": 95.46, "beta": 115.54, "gamma": 110.64}, "sites": [["Cs", "1a", 0, 0, 0], ["In", "1a", 0.6275, 0.2926, 0.8426], ["In", "1a", 0.6302, 0.8302, 0.4142], ["Pu", "1a", 0.9908, 0.4812, 0.4305], ["I", "1a", 0.1335, 0.2541, 0.6683], ["I", "1a", 0.1886, 0.4704, 0.1871], ["I", "1a", 0.3825, 0.828, 0.6617], ["I", "1a", 0.5988, 0.1299, 0.1743], ["I", "1a", 0.7403, 0.6333, 0.1442], ["I", "1a", 0.7964, 0.5797, 0.6495]], "relaxed_in": "r²SCAN+rVV10", "starting_structure": "a calculated one from the Alexandria database"}, "values": {"band_gap_eV": 1.87, "gap_type": "indirect, but nearly direct", "least_direct_gap_eV": 1.89, "band_gap_with_spin_orbit_eV": null}, "ground_state": {"method": "r²SCAN+rVV10", "program": "dft", "energy_above_hull_meV_per_atom": 64, "band_gap_eV": 0.76, "band_gap_with_spin_orbit_eV": 0.82, "magnetic_order": "antiferromagnetic", "kind_of_order_is_decided_in_this_method": false}, "notes_on_the_results": {"notes": ["HSE06 with spin–orbit coupling isn't set up here for magnets. The change that the coupling makes in r²SCAN+rVV10 would leave a gap of 1.93 eV, but what it does to this partly filled shell there needn't hold in HSE06.", "The remaining notes are on the crystal's structure and ground state.", "The crystal's relaxation began in space group R3 with 10 atoms in the primitive cell, and didn't keep that symmetry.", "The ground state's moments on plutonium are the spins alone, without the orbital moments that spin–orbit coupling brings. The real moments on plutonium, and their order, may be quite different, or they may vanish.", "The magnetic order is undecided, since the lowest states are too close to rank with confidence.", "The ground state's band edges weren't searched for again with spin–orbit coupling, so its gap with that may be too wide."]}, "run_times": {"this_property": ["HSE06 single point with band energies, 2 runs (20 atoms, 6 k-points, bands at 6 k-points, spin-polarised): 71 min each on 32 vCPUs (Intel Xeon).", "PBEsol+U single point, 2 runs (20 atoms, 4 k-points, spin-polarised): 93 s to 5.5 min each on 4 vCPUs (Intel Xeon).", "PBEsol+U search for the lowest filling of the orbitals (20 atoms, 4 k-points, spin-polarised, light settings): 8.3 min on 4 vCPUs (Intel Xeon).", "Together these used 77 vCPU-hours."]}}